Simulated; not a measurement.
{"formula": "LiSmO2", "space_group": "P2_1/c", "property": "relaxed structure and formation energy", "method": {"name": "r²SCAN", "program": "our DFT code", "known_error": "On compounds of trivalent lanthanides with 4f in the core in our tests, it missed measured volumes by 1.5% and five formation enthalpies by 0.1 eV per atom on average. Its competing phases and elements may have used any of our builds. Put on one zero, their energies agreed within 0.13 meV per atom in nine of ten, but about one magnetic run in fifty ended in another state."}, "notes": ["A learned potential took the relaxation's first steps, and DFT finished it. No distortion of lower symmetry was looked for, except any that an order of spins or orbitals brings, so the crystal may be unstable against one.", "The hull is built from a list of measured and predicted phases of these elements, in the same method. Most of those were relaxed by a learned potential and then loosely by DFT, which in a few left the potential's cell as it was.", "A label such as O1 counts that element's sites, in the structure's order.", "The formation energy is relative to bcc Li, rhombohedral Sm and O₂ molecules.", "Sm is calculated as trivalent, with its 4f electrons held in the core, so their moment and levels are left out. Its PAW file is pslibrary's, regenerated with an added f projector that was set by agreement with VASP.", "Holding 4f in the core leaves false steps in formation energy from one lanthanide to the next. In our tests against measurement, and relative to La₂O₃, the sesquioxides in plain r²SCAN are bound too weakly by 0.4 eV for each Pr, 0.25 for Nd and 0.1 for Sm, and too strongly by up to 0.1 for Tb to Er and 0.2 for Tm. Gd's and Lu's, with 4f in the valence, are 0.15 and 0.2 too weak on that scale. The steps are smaller in alloys. The energy above the hull mostly cancels these steps. A frozen 4f shell overstates the lanthanides' contraction. In our r²SCAN tests against measured cells, insulators' volumes were typically 2% too large with Pr or Nd and 1 to 2% too small with Dy to Tm, against 0.5% too large with Y, La or Lu. Sm's empty 4f level may really lie below the conduction band, and narrow the gap.", "The gap in r²SCAN is usually too narrow, unless a real 4f level lies inside it."], "values": {"formation_energy_eV_per_atom": -3.084, "energy_above_hull_meV_per_atom": 0, "band_gap_eV": 4.2, "gap_is_direct": false, "least_direct_gap_eV": 4.51, "density_g_per_cm3": 6.66, "volume_Å3_per_atom": 11.8, "magnetic_order_without_4f_moments": "none", "dimensions_of_bonding": 3, "is_polar": false, "nearest_neighbours_Å": {"Li–O": 1.88, "Sm–O": 2.34}, "neighbours": {"Li": "5 O (4 at 1.88 to 2.12 and 1 at 2.72 Å) and 1 Sm at 2.69 Å", "Sm": "7 O at 2.34 to 2.49 Å", "O1": "3 Li (1 at 1.88, 1 at 1.94 and 1 at 2.72 Å, the nearest two 153° apart) and 3 Sm (1 at 2.34, 1 at 2.38 and 1 at 2.44 Å)", "O2": "2 Li at 2.07 and 2.12 Å (97° apart) and 4 Sm at 2.39 to 2.49 Å"}, "shortest_distances_of_other_pairs_Å": {"Li–Li": 2.94, "Sm–Sm": 3.57}, "lowest_mixture_of_other_formulas": [{"formula": "Sm2O3", "space_group": "Ia-3", "share_of_atoms": 0.625, "formation_energy_eV_per_atom": -3.729, "structure_is_from": "the Materials Project"}, {"formula": "Li2O", "space_group": "Fm-3m", "share_of_atoms": 0.375, "formation_energy_eV_per_atom": -1.982, "structure_is_from": "the Materials Project"}], "energy_above_that_mixture_meV_per_atom": -10}, "measured": ["Measured: density 6.64 g/cm³ (δ, powder, from unit cell)."], "structure": {"cell": {"a": 5.686, "b": 5.995, "c": 5.675, "beta": 102.68}, "sites": [["Li", "4e", 0.1629, 0.1394, 0.1775], ["Sm", "4e", 0.2985, 0.5699, 0.1959], ["O", "4e", 0.072, 0.6331, 0.7956], ["O", "4e", 0.4143, 0.2387, 0.9835]], "relaxed_in": "r²SCAN", "before_relaxation": {"source": "a calculated one from the Materials Project", "space_group": "P2_1/c", "cell": {"a": 5.685, "b": 5.996, "c": 5.672, "beta": 102.67}, "sites": [["Li", "4e", 0.1635, 0.1389, 0.177], ["Sm", "4e", 0.2983, 0.5698, 0.196], ["O", "4e", 0.0717, 0.6335, 0.7954], ["O", "4e", 0.4137, 0.2387, 0.9831]]}}, "notes_on_the_results": {"notes": ["Through its 5 O, Li shares a face with 1 Sm, edges with 3 Li and 5 Sm, and corners with 2 Li (Li–O–Li 153°) and 4 Sm. Through its 7 O, Sm shares a face with 1 Li, edges with 5 Li and 7 Sm, and corners with 4 Li and 4 Sm.", "Only estimates put some other structures of this formula higher, so one may still be lower. They rest partly on a stored DFT result in VASP's r²SCAN, shifted by a fit to the scale of our DFT code's r²SCAN, and partly on a structure that a learned potential relaxed, and DFT didn't. The nearest are in space groups Pnma and I4_1/amd, and are estimated to lie about 20 and 95 meV per atom higher.", "The relaxed crystal is itself among the listed phases, one from the Materials Project, and the Materials Project or the COD lists a sample in its space group.", "No moments survive from a start with parallel spins.", "The band gap is indirect, from Γ to the zone-boundary point k = (0.5, 0, 0). The least direct gap lies at the zone-boundary point k = (0.5, 0, 0). Here k is in the reciprocal axes of the conventional cell."]}, "run_times": {"relaxation_and_ground_state": ["The learned potential PET-OMat, first guess at the structure, which DFT may not use (16 atoms): 8 s on 4 vCPUs (AMD EPYC).", "Our DFT code, r²SCAN single point (16 atoms, 48 k-points, spin-polarised): 14 s on 4 vCPUs (AMD EPYC).", "Our DFT code, r²SCAN single point (16 atoms, 224 k-points): 9 s on 16 vCPUs (AMD EPYC).", "Our DFT code, r²SCAN relaxation (16 atoms, 48 k-points, 7 steps): 8 s on 16 vCPUs (AMD EPYC).", "Our DFT code, r²SCAN single point with band energies (16 atoms, 48 k-points, bands at 112 k-points): 6 s on 16 vCPUs (AMD EPYC).", "Our DFT code, r²SCAN single point with band energies (16 atoms, 48 k-points, bands at 29 k-points): 10 s on 4 vCPUs (AMD EPYC).", "Together these used 8.3 vCPU-minutes."]}}